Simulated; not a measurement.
{"material": "amorphous Ti₀.₉Si₀.₁O₂ on 4H-SiC", "family": "amorphous insulators on GaN and silicon carbide", "design": {"channel": "4H-SiC", "host": "Ti", "guest": "Si", "share": 0.1, "nitrogen": 0}, "what": "one periodic stack of amorphous Ti₀.₉Si₀.₁O₂ and 4H-SiC(0001), with two interfaces", "formula": "Ti29C120H24O76Si123", "method": "Quenched from the melt with the learned potential PET-MAD, and partly relaxed in r²SCAN with the channel's inner planes held. The barriers use this stack's line-up, HSE06 edges for the channel, and dielectric-dependent PBE0 edges for the vibrating glass. The channel is two mirrored halves, whose backs are capped with hydrogen and face each other across a gap.", "check_against_measurements": {"summary": "Barriers for holes were compared with 18 photoemission values from three groups, mostly of simple oxides on GaN. A change of insulator within one group's values was 0.63 eV off, against 1.03 eV for predicting no change, but among the metal oxides alone it was hardly better than predicting no change. Barriers for electrons failed the same check (1.6 eV off, no better than no change), and oxynitrides, the interface's own dipole and the other properties are unchecked.", "properties": {"barrier for holes": {"bar": "missed, with an error in a change of 0.63 eV, where 0.5 was allowed and predicting no change gives 1.03", "least_change_taken_as_resolved": "0.65 eV"}}, "failed": {"barrier for electrons": "an error in a change of 1.63 eV, against a bar of 0.50 and 1.60 for predicting no change"}}, "caveats": ["The hybrid's gaps of these glasses can miss those of real films by about 2 eV either way. Silica's is 9.9 eV against a measured 8.9 (Afanas'ev and Stesmans, 2000), and MgO's barriers on GaN are 2.3 eV for holes and 0.1 for electrons, against a measured 1.2 and 2.8 (Supardan and colleagues, 2019)."], "caution": "Some of these results are doubtful; see the notes after them.", "quench_ps": 13.8, "barriers_ev": {"electrons": -0.127, "holes": 1.991}, "r2scan_gap_at_one_k_point_ev": 1.742, "largest_force_left_ev_angstrom": 0.097, "structure_from_learned_potential": {"lattice_angstrom": [[9.228, 5.328, 0.0], [-9.228, 5.328, 0.0], [0.0, 0.0, 45.39]], "sites_fractional": [["Si", 0.0008, 0.508, 0.6048], ["Si", 0.1662, 0.8371, 0.6029], ["Si", 0.9997, 0.0074, 0.6057], ["Si", 0.1665, 0.3354, 0.6043], ["Si", 0.3307, 0.673, 0.6037], ["Si", 0.33, 0.1669, 0.6024], ["Si", 0.4986, 0.5015, 0.6027], ["Si", 0.6589, 0.8352, 0.6049], ["Si", 0.4969, 0.0035, 0.6029], ["Si", 0.6635, 0.3324, 0.6022], ["Si", 0.8303, 0.6689, 0.6035], ["Si", 0.8276, 0.1686, 0.6047], ["C", 0.165, 0.6701, 0.5891], ["C", 0.3316, 0.0018, 0.5887], ["C", 0.1647, 0.1692, 0.5894], ["C", 0.3321, 0.5042, 0.5907], ["C", 0.497, 0.8371, 0.5894], ["C", 0.4976, 0.3341, 0.5891], ["C", 0.6646, 0.6709, 0.59], ["C", 0.83, 0.0016, 0.5915], ["C", 0.6637, 0.1677, 0.5891], ["C", 0.8315, 0.5016, 0.5899], ["C", 0.9978, 0.8374, 0.5912], ["C", 0.998, 0.3365, 0.5917], ["Si", 0.1664, 0.6672, 0.5481], ["Si", 0.3331, 1.0, 0.5478], ["Si", 0.166, 0.1668, 0.5483], ["Si", 0.3329, 0.5007, 0.5486], ["Si", 0.4995, 0.834, 0.5482], ["Si", 0.4995, 0.3333, 0.5479], ["Si", 0.6664, 0.6678, 0.5484], ["Si", 0.8328, 0.0001, 0.5492], ["Si", 0.6662, 0.1666, 0.5479], ["Si", 0.8333, 0.5002, 0.5484], ["Si", 0.9995, 0.8343, 0.5489], ["Si", 0.9995, 0.3338, 0.5492], ["C", 0.1667, 0.5, 0.5345], ["C", 0.3333, 0.8333, 0.5345], ["C", 0.1667, 1.0, 0.5345], ["C", 0.3333, 0.3333, 0.5345], ["C", 0.5, 0.6667, 0.5345], ["C", 0.5, 0.1667, 0.5345], ["C", 0.6667, 0.5, 0.5345], ["C", 0.8333, 0.8333, 0.5345], ["C", 0.6667, 1.0, 0.5345], ["C", 0.8333, 0.3333, 0.5345], ["C", 0.0, 0.6667, 0.5345], ["C", 0.0, 0.1667, 0.5345], ["Si", 0.1667, 0.5, 0.4928], ["Si", 0.3333, 0.8333, 0.4928], ["Si", 0.1667, 1.0, 0.4928], ["Si", 0.3333, 0.3333, 0.4928], ["Si", 0.5, 0.6667, 0.4928], ["Si", 0.5, 0.1667, 0.4928], ["Si", 0.6667, 0.5, 0.4928], ["Si", 0.8333, 0.8333, 0.4928], ["Si", 0.6667, 1.0, 0.4928], ["Si", 0.8333, 0.3333, 0.4928], ["Si", 0.0, 0.6667, 0.4928], ["Si", 0.0, 0.1667, 0.4928], ["C", 0.1667, 0.6667, 0.4789], ["C", 0.3333, 0.0, 0.4789], ["C", 0.1667, 0.1667, 0.4789], ["C", 0.3333, 0.5, 0.4789], ["C", 0.5, 0.8333, 0.4789], ["C", 0.5, 0.3333, 0.4789], ["C", 0.6667, 0.6667, 0.4789], ["C", 0.8333, 0.0, 0.4789], ["C", 0.6667, 0.1667, 0.4789], ["C", 0.8333, 0.5, 0.4789], ["C", 0.0, 0.8333, 0.4789], ["C", 0.0, 0.3333, 0.4789], ["Si", 0.1667, 0.6667, 0.4373], ["Si", 0.3333, 0.0, 0.4373], ["Si", 0.1667, 0.1667, 0.4373], ["Si", 0.3333, 0.5, 0.4373], ["Si", 0.5, 0.8333, 0.4373], ["Si", 0.5, 0.3333, 0.4373], ["Si", 0.6667, 0.6667, 0.4373], ["Si", 0.8333, 0.0, 0.4373], ["Si", 0.6667, 0.1667, 0.4373], ["Si", 0.8333, 0.5, 0.4373], ["Si", 0.0, 0.8333, 0.4373], ["Si", 0.0, 0.3333, 0.4373], ["C", 1.0, 0.5, 0.4236], ["C", 0.1667, 0.8333, 0.4236], ["C", 0.0, 0.0, 0.4236], ["C", 0.1667, 0.3333, 0.4236], ["C", 0.3333, 0.6667, 0.4236], ["C", 0.3333, 0.1667, 0.4236], ["C", 0.5, 0.5, 0.4236], ["C", 0.6667, 0.8333, 0.4236], ["C", 0.5, 1.0, 0.4236], ["C", 0.6667, 0.3333, 0.4236], ["C", 0.8333, 0.6667, 0.4236], ["C", 0.8333, 0.1667, 0.4236], ["Si", 1.0, 0.5, 0.3819], ["Si", 0.1667, 0.8333, 0.3819], ["Si", 0.0, 0.0, 0.3819], ["Si", 0.1667, 0.3333, 0.3819], ["Si", 0.3333, 0.6667, 0.3819], ["Si", 0.3333, 0.1667, 0.3819], ["Si", 0.5, 0.5, 0.3819], ["Si", 0.6667, 0.8333, 0.3819], ["Si", 0.5, 1.0, 0.3819], ["Si", 0.6667, 0.3333, 0.3819], ["Si", 0.8333, 0.6667, 0.3819], ["Si", 0.8333, 0.1667, 0.3819], ["C", 0.1667, 0.6667, 0.368], ["C", 0.3333, 0.0, 0.368], ["C", 0.1667, 0.1667, 0.368], ["C", 0.3333, 0.5, 0.368], ["C", 0.5, 0.8333, 0.368], ["C", 0.5, 0.3333, 0.368], ["C", 0.6667, 0.6667, 0.368], ["C", 0.8333, 0.0, 0.368], ["C", 0.6667, 0.1667, 0.368], ["C", 0.8333, 0.5, 0.368], ["C", 0.0, 0.8333, 0.368], ["C", 0.0, 0.3333, 0.368], ["H", 0.1667, 0.6667, 0.3444], ["H", 0.3333, 0.0, 0.3444], ["H", 0.1667, 0.1667, 0.3444], ["H", 0.3333, 0.5, 0.3444], ["H", 0.5, 0.8333, 0.3444], ["H", 0.5, 0.3333, 0.3444], ["H", 0.6667, 0.6667, 0.3444], ["H", 0.8333, 0.0, 0.3444], ["H", 0.6667, 0.1667, 0.3444], ["H", 0.8333, 0.5, 0.3444], ["H", 0.0, 0.8333, 0.3444], ["H", 0.0, 0.3333, 0.3444], ["Si", 0.9962, 0.5001, 0.9988], ["Si", 0.1698, 0.8389, 0.9983], ["Si", 0.999, 0.0016, 0.9984], ["Si", 0.168, 0.337, 0.9997], ["Si", 0.332, 0.6687, 0.0007], ["Si", 0.3335, 0.1691, 0.0014], ["Si", 0.4967, 0.5021, 0.0018], ["Si", 0.6682, 0.8332, 0.9992], ["Si", 0.5013, 0.0043, 0.0005], ["Si", 0.668, 0.3364, 0.001], ["Si", 0.8339, 0.6656, 0.0009], ["Si", 0.8317, 0.1656, 0.9992], ["C", 0.1648, 0.6688, 0.0125], ["C", 0.3338, 0.0021, 0.0147], ["C", 0.1655, 0.1689, 0.0132], ["C", 0.3319, 0.5022, 0.0152], ["C", 0.5014, 0.8353, 0.0129], ["C", 0.4998, 0.3368, 0.0141], ["C", 0.6663, 0.6668, 0.0139], ["C", 0.8321, 0.9991, 0.0138], ["C", 0.6675, 0.1687, 0.0141], ["C", 0.8345, 0.5018, 0.015], ["C", 0.0011, 0.8351, 0.0127], ["C", 0.9999, 0.3346, 0.0127], ["Si", 0.1659, 0.6671, 0.0549], ["Si", 0.3331, 1.0, 0.0557], ["Si", 0.1659, 0.1669, 0.0552], ["Si", 0.3328, 0.5001, 0.0561], ["Si", 0.5006, 0.8339, 0.0551], ["Si", 0.5, 0.334, 0.0558], ["Si", 0.6667, 0.6669, 0.0556], ["Si", 0.8331, 0.9997, 0.0551], ["Si", 0.667, 0.1669, 0.0555], ["Si", 0.834, 0.5004, 0.0558], ["Si", 0.0005, 0.8339, 0.0549], ["Si", 0.9999, 0.3335, 0.0549], ["C", 0.1667, 0.5, 0.0692], ["C", 0.3333, 0.8333, 0.0692], ["C", 0.1667, 1.0, 0.0692], ["C", 0.3333, 0.3333, 0.0692], ["C", 0.5, 0.6667, 0.0692], ["C", 0.5, 0.1667, 0.0692], ["C", 0.6667, 0.5, 0.0692], ["C", 0.8333, 0.8333, 0.0692], ["C", 0.6667, 1.0, 0.0692], ["C", 0.8333, 0.3333, 0.0692], ["C", 0.0, 0.6667, 0.0692], ["C", 0.0, 0.1667, 0.0692], ["Si", 0.1667, 0.5, 0.1109], ["Si", 0.3333, 0.8333, 0.1109], ["Si", 0.1667, 1.0, 0.1109], ["Si", 0.3333, 0.3333, 0.1109], ["Si", 0.5, 0.6667, 0.1109], ["Si", 0.5, 0.1667, 0.1109], ["Si", 0.6667, 0.5, 0.1109], ["Si", 0.8333, 0.8333, 0.1109], ["Si", 0.6667, 1.0, 0.1109], ["Si", 0.8333, 0.3333, 0.1109], ["Si", 0.0, 0.6667, 0.1109], ["Si", 0.0, 0.1667, 0.1109], ["C", 0.1667, 0.6667, 0.1248], ["C", 0.3333, 0.0, 0.1248], ["C", 0.1667, 0.1667, 0.1248], ["C", 0.3333, 0.5, 0.1248], ["C", 0.5, 0.8333, 0.1248], ["C", 0.5, 0.3333, 0.1248], ["C", 0.6667, 0.6667, 0.1248], ["C", 0.8333, 0.0, 0.1248], ["C", 0.6667, 0.1667, 0.1248], ["C", 0.8333, 0.5, 0.1248], ["C", 0.0, 0.8333, 0.1248], ["C", 0.0, 0.3333, 0.1248], ["Si", 0.1667, 0.6667, 0.1664], ["Si", 0.3333, 0.0, 0.1664], ["Si", 0.1667, 0.1667, 0.1664], ["Si", 0.3333, 0.5, 0.1664], ["Si", 0.5, 0.8333, 0.1664], ["Si", 0.5, 0.3333, 0.1664], ["Si", 0.6667, 0.6667, 0.1664], ["Si", 0.8333, 0.0, 0.1664], ["Si", 0.6667, 0.1667, 0.1664], ["Si", 0.8333, 0.5, 0.1664], ["Si", 0.0, 0.8333, 0.1664], ["Si", 0.0, 0.3333, 0.1664], ["C", 1.0, 0.5, 0.1802], ["C", 0.1667, 0.8333, 0.1802], ["C", 0.0, 0.0, 0.1802], ["C", 0.1667, 0.3333, 0.1802], ["C", 0.3333, 0.6667, 0.1802], ["C", 0.3333, 0.1667, 0.1802], ["C", 0.5, 0.5, 0.1802], ["C", 0.6667, 0.8333, 0.1802], ["C", 0.5, 1.0, 0.1802], ["C", 0.6667, 0.3333, 0.1802], ["C", 0.8333, 0.6667, 0.1802], ["C", 0.8333, 0.1667, 0.1802], ["Si", 1.0, 0.5, 0.2219], ["Si", 0.1667, 0.8333, 0.2219], ["Si", 0.0, 0.0, 0.2219], ["Si", 0.1667, 0.3333, 0.2219], ["Si", 0.3333, 0.6667, 0.2219], ["Si", 0.3333, 0.1667, 0.2219], ["Si", 0.5, 0.5, 0.2219], ["Si", 0.6667, 0.8333, 0.2219], ["Si", 0.5, 1.0, 0.2219], ["Si", 0.6667, 0.3333, 0.2219], ["Si", 0.8333, 0.6667, 0.2219], ["Si", 0.8333, 0.1667, 0.2219], ["C", 0.1667, 0.6667, 0.2358], ["C", 0.3333, 0.0, 0.2358], ["C", 0.1667, 0.1667, 0.2358], ["C", 0.3333, 0.5, 0.2358], ["C", 0.5, 0.8333, 0.2358], ["C", 0.5, 0.3333, 0.2358], ["C", 0.6667, 0.6667, 0.2358], ["C", 0.8333, 0.0, 0.2358], ["C", 0.6667, 0.1667, 0.2358], ["C", 0.8333, 0.5, 0.2358], ["C", 0.0, 0.8333, 0.2358], ["C", 0.0, 0.3333, 0.2358], ["H", 0.1667, 0.6667, 0.2594], ["H", 0.3333, 0.0, 0.2594], ["H", 0.1667, 0.1667, 0.2594], ["H", 0.3333, 0.5, 0.2594], ["H", 0.5, 0.8333, 0.2594], ["H", 0.5, 0.3333, 0.2594], ["H", 0.6667, 0.6667, 0.2594], ["H", 0.8333, 0.0, 0.2594], ["H", 0.6667, 0.1667, 0.2594], ["H", 0.8333, 0.5, 0.2594], ["H", 0.0, 0.8333, 0.2594], ["H", 0.0, 0.3333, 0.2594], ["O", 0.3403, 0.1692, 0.9654], ["O", 0.4238, 0.1155, 0.911], ["O", 0.598, 0.146, 0.8644], ["Si", 0.9841, 0.7958, 0.8299], ["Ti", 0.4833, 0.8147, 0.6667], ["Ti", 0.6738, 0.1716, 0.6674], ["O", 0.0788, 0.1091, 0.7679], ["O", 0.129, 0.3907, 0.7404], ["Ti", 0.5849, 0.6414, 0.7138], ["Ti", 0.3948, 0.6343, 0.8791], ["Ti", 0.3192, 0.0092, 0.6639], ["O", 0.4096, 0.5637, 0.7386], ["O", 0.645, 0.9708, 0.8208], ["O", 0.2617, 0.0599, 0.741], ["O", 0.797, 0.3236, 0.6887], ["O", 0.8501, 0.6859, 0.8501], ["O", 0.7529, 0.3, 0.9134], ["O", 0.3284, 0.6932, 0.6395], ["O", 0.8515, 0.6206, 0.7811], ["Ti", 0.3663, 0.2065, 0.7128], ["Ti", 0.241, 0.7067, 0.8237], ["O", 0.5407, 0.9244, 0.7535], ["O", 0.0456, 0.7355, 0.6922], ["Ti", 0.0114, 0.6087, 0.7708], ["Ti", 0.5742, 0.8535, 0.7886], ["Ti", 0.6639, 0.4955, 0.6567], ["O", 0.0162, 0.5414, 0.6401], ["O", 0.3304, 0.6522, 0.9646], ["O", 0.8208, 0.1769, 0.7341], ["O", 0.8259, 0.1521, 0.9638], ["O", 0.3561, 0.5378, 0.9156], ["O", 0.437, 0.6477, 0.6882], ["Ti", 0.5324, 0.9635, 0.8523], ["Ti", 0.8435, 0.0122, 0.9412], ["Ti", 0.6749, 0.6468, 0.9416], ["O", 0.7999, 0.1681, 0.6401], ["O", 0.2856, 0.1109, 0.8066], ["O", 0.1413, 0.5299, 0.693], ["Ti", 0.0994, 0.8692, 0.7236], ["Si", 0.127, 0.3929, 0.7769], ["O", 0.4937, 0.01, 0.9645], ["O", 0.6762, 0.8196, 0.9626], ["O", 0.5034, 0.8272, 0.881], ["O", 0.179, 0.847, 0.6391], ["O", 0.4775, 0.1637, 0.688], ["O", 0.1956, 0.0427, 0.6891], ["O", 0.3278, 0.8481, 0.6822], ["O", 0.6499, 0.4844, 0.9209], ["O", 0.646, 0.4214, 0.8671], ["Ti", 0.5928, 0.2561, 0.8933], ["O", 0.5004, 0.5787, 0.8573], ["O", 0.3464, 0.2665, 0.8597], ["O", 0.8804, 0.0657, 0.9073], ["O", 0.0723, 0.7213, 0.8143], ["O", 0.7038, 0.8294, 0.7139], ["O", 0.4282, 0.3197, 0.7474], ["Ti", 0.8054, 0.7545, 0.7708], ["O", 0.924, 0.8675, 0.805], ["O", 0.9754, 0.4942, 0.9631], ["O", 0.1003, 0.921, 0.8519], ["O", 0.9937, 0.0055, 0.9629], ["Ti", 0.1387, 0.6755, 0.6687], ["O", 0.4817, 0.5179, 0.9645], ["O", 0.2723, 0.3812, 0.785], ["Ti", 0.783, 0.612, 0.887], ["O", 0.9361, 0.8396, 0.7393], ["O", 0.6252, 0.828, 0.6405], ["O", 0.324, 0.1499, 0.6381], ["Ti", 0.821, 0.4562, 0.938], ["O", 0.6766, 0.3475, 0.9659], ["O", 0.8136, 0.6527, 0.6395], ["O", 0.9152, 0.5967, 0.9064], ["O", 0.1374, 0.7651, 0.75], ["O", 0.974, 0.2608, 0.7887], ["Ti", 0.6934, 0.9867, 0.7299], ["O", 0.5168, 0.4129, 0.8043], ["O", 0.1275, 0.5368, 0.7898], ["O", 0.6226, 0.0027, 0.6898], ["O", 0.9338, 0.4713, 0.7422], ["O", 0.7543, 0.7495, 0.9096], ["O", 0.6294, 0.5199, 0.6934], ["O", 0.2956, 0.3235, 0.6953], ["Ti", 0.2702, 0.1861, 0.773], ["O", 0.0155, 0.2298, 0.6906], ["O", 0.1743, 0.3294, 0.64], ["O", 0.1964, 0.3645, 0.9636], ["Ti", 0.4903, 0.5064, 0.773], ["O", 0.6583, 0.3285, 0.6391], ["Ti", 0.1934, 0.1083, 0.841], ["Ti", 0.9429, 0.0778, 0.7944], ["Ti", 0.9384, 0.344, 0.7157], ["O", 0.495, 0.0127, 0.6396], ["O", 0.5125, 0.4931, 0.6385], ["Ti", 0.5023, 0.4199, 0.8441], ["O", 0.388, 0.737, 0.7999], ["O", 0.8204, 0.6507, 0.9644], ["O", 0.2434, 0.603, 0.8557], ["O", 0.7792, 0.9457, 0.7701], ["O", 0.0096, 0.0324, 0.6413], ["O", 0.1916, 0.8634, 0.9625], ["O", 0.6062, 0.6927, 0.7904], ["Si", 0.3303, 0.5125, 0.9502], ["Ti", 0.1192, 0.186, 0.6681], ["O", 0.6528, 0.5915, 0.7476], ["Ti", 0.2654, 0.4763, 0.7091], ["Ti", 0.3528, 0.0286, 0.946], ["O", 0.0492, 0.1336, 0.8297], ["O", 0.3495, 0.8893, 0.8397]]}, "structure_after_r2scan": {"lattice_angstrom": [[9.228, 5.328, 0.0], [-9.228, 5.328, 0.0], [0.0, 0.0, 45.39]], "sites_fractional": [["Si", 0.0022, 0.5038, 0.6046], ["Si", 0.1672, 0.8329, 0.6028], ["Si", 0.0009, 0.0031, 0.6052], ["Si", 0.1681, 0.3313, 0.6043], ["Si", 0.332, 0.6685, 0.6037], ["Si", 0.3305, 0.1632, 0.6028], ["Si", 0.5001, 0.4984, 0.6027], ["Si", 0.6608, 0.8315, 0.6044], ["Si", 0.4988, 0.0003, 0.6027], ["Si", 0.6656, 0.3293, 0.6023], ["Si", 0.8318, 0.6662, 0.6034], ["Si", 0.8292, 0.165, 0.6044], ["C", 0.1664, 0.6668, 0.5893], ["C", 0.3327, 0.9989, 0.589], ["C", 0.1659, 0.166, 0.5894], ["C", 0.3332, 0.5009, 0.5908], ["C", 0.4979, 0.8336, 0.5895], ["C", 0.4987, 0.3308, 0.5895], ["C", 0.6658, 0.6677, 0.5899], ["C", 0.8313, 0.9985, 0.5914], ["C", 0.6654, 0.1651, 0.5891], ["C", 0.833, 0.4991, 0.5901], ["C", 0.9993, 0.8342, 0.5911], ["C", 0.9995, 0.3332, 0.5917], ["Si", 0.1667, 0.6666, 0.5481], ["Si", 0.3332, 0.9996, 0.5479], ["Si", 0.1663, 0.1663, 0.5483], ["Si", 0.3332, 0.5001, 0.5486], ["Si", 0.4995, 0.8333, 0.5482], ["Si", 0.4995, 0.3325, 0.5481], ["Si", 0.6666, 0.6672, 0.5483], ["Si", 0.833, 0.9996, 0.549], ["Si", 0.6664, 0.1663, 0.5479], ["Si", 0.8335, 0.4997, 0.5484], ["Si", 0.9998, 0.8337, 0.5487], ["Si", 0.9998, 0.3332, 0.5491], ["C", 0.1667, 0.5, 0.5345], ["C", 0.3333, 0.8333, 0.5345], ["C", 0.1667, 1.0, 0.5345], ["C", 0.3333, 0.3333, 0.5345], ["C", 0.5, 0.6667, 0.5345], ["C", 0.5, 0.1667, 0.5345], ["C", 0.6667, 0.5, 0.5345], ["C", 0.8333, 0.8333, 0.5345], ["C", 0.6667, 1.0, 0.5345], ["C", 0.8333, 0.3333, 0.5345], ["C", 0.0, 0.6667, 0.5345], ["C", 0.0, 0.1667, 0.5345], ["Si", 0.1667, 0.5, 0.4928], ["Si", 0.3333, 0.8333, 0.4928], ["Si", 0.1667, 1.0, 0.4928], ["Si", 0.3333, 0.3333, 0.4928], ["Si", 0.5, 0.6667, 0.4928], ["Si", 0.5, 0.1667, 0.4928], ["Si", 0.6667, 0.5, 0.4928], ["Si", 0.8333, 0.8333, 0.4928], ["Si", 0.6667, 1.0, 0.4928], ["Si", 0.8333, 0.3333, 0.4928], ["Si", 0.0, 0.6667, 0.4928], ["Si", 0.0, 0.1667, 0.4928], ["C", 0.1667, 0.6667, 0.4789], ["C", 0.3333, 0.0, 0.4789], ["C", 0.1667, 0.1667, 0.4789], ["C", 0.3333, 0.5, 0.4789], ["C", 0.5, 0.8333, 0.4789], ["C", 0.5, 0.3333, 0.4789], ["C", 0.6667, 0.6667, 0.4789], ["C", 0.8333, 0.0, 0.4789], ["C", 0.6667, 0.1667, 0.4789], ["C", 0.8333, 0.5, 0.4789], ["C", 0.0, 0.8333, 0.4789], ["C", 0.0, 0.3333, 0.4789], ["Si", 0.1667, 0.6667, 0.4373], ["Si", 0.3333, 0.0, 0.4373], ["Si", 0.1667, 0.1667, 0.4373], ["Si", 0.3333, 0.5, 0.4373], ["Si", 0.5, 0.8333, 0.4373], ["Si", 0.5, 0.3333, 0.4373], ["Si", 0.6667, 0.6667, 0.4373], ["Si", 0.8333, 0.0, 0.4373], ["Si", 0.6667, 0.1667, 0.4373], ["Si", 0.8333, 0.5, 0.4373], ["Si", 0.0, 0.8333, 0.4373], ["Si", 0.0, 0.3333, 0.4373], ["C", 1.0, 0.5, 0.4236], ["C", 0.1667, 0.8333, 0.4236], ["C", 0.0, 0.0, 0.4236], ["C", 0.1667, 0.3333, 0.4236], ["C", 0.3333, 0.6667, 0.4236], ["C", 0.3333, 0.1667, 0.4236], ["C", 0.5, 0.5, 0.4236], ["C", 0.6667, 0.8333, 0.4236], ["C", 0.5, 1.0, 0.4236], ["C", 0.6667, 0.3333, 0.4236], ["C", 0.8333, 0.6667, 0.4236], ["C", 0.8333, 0.1667, 0.4236], ["Si", 1.0, 0.5, 0.3819], ["Si", 0.1667, 0.8333, 0.3819], ["Si", 0.0, 0.0, 0.3819], ["Si", 0.1667, 0.3333, 0.3819], ["Si", 0.3333, 0.6667, 0.3819], ["Si", 0.3333, 0.1667, 0.3819], ["Si", 0.5, 0.5, 0.3819], ["Si", 0.6667, 0.8333, 0.3819], ["Si", 0.5, 1.0, 0.3819], ["Si", 0.6667, 0.3333, 0.3819], ["Si", 0.8333, 0.6667, 0.3819], ["Si", 0.8333, 0.1667, 0.3819], ["C", 0.1667, 0.6667, 0.368], ["C", 0.3333, 0.0, 0.368], ["C", 0.1667, 0.1667, 0.368], ["C", 0.3333, 0.5, 0.368], ["C", 0.5, 0.8333, 0.368], ["C", 0.5, 0.3333, 0.368], ["C", 0.6667, 0.6667, 0.368], ["C", 0.8333, 0.0, 0.368], ["C", 0.6667, 0.1667, 0.368], ["C", 0.8333, 0.5, 0.368], ["C", 0.0, 0.8333, 0.368], ["C", 0.0, 0.3333, 0.368], ["H", 0.1667, 0.6667, 0.3444], ["H", 0.3333, 0.0, 0.3444], ["H", 0.1667, 0.1667, 0.3444], ["H", 0.3333, 0.5, 0.3444], ["H", 0.5, 0.8333, 0.3444], ["H", 0.5, 0.3333, 0.3444], ["H", 0.6667, 0.6667, 0.3444], ["H", 0.8333, 0.0, 0.3444], ["H", 0.6667, 0.1667, 0.3444], ["H", 0.8333, 0.5, 0.3444], ["H", 0.0, 0.8333, 0.3444], ["H", 0.0, 0.3333, 0.3444], ["Si", 0.997, 0.4979, 0.9993], ["Si", 0.1702, 0.8366, 0.9984], ["Si", 0.0006, 0.001, 0.9986], ["Si", 0.1689, 0.3348, 0.0001], ["Si", 0.3327, 0.6662, 0.0003], ["Si", 0.3346, 0.1673, 0.001], ["Si", 0.4984, 0.5005, 0.002], ["Si", 0.6692, 0.8313, 0.9991], ["Si", 0.502, 0.0023, 0.0008], ["Si", 0.6681, 0.3343, 0.0014], ["Si", 0.8347, 0.664, 0.0008], ["Si", 0.8324, 0.1652, 0.9998], ["C", 0.166, 0.667, 0.0124], ["C", 0.3344, 0.0005, 0.0146], ["C", 0.167, 0.1673, 0.0132], ["C", 0.3332, 0.5008, 0.0151], ["C", 0.5018, 0.833, 0.0126], ["C", 0.5002, 0.3349, 0.0141], ["C", 0.6676, 0.6656, 0.0138], ["C", 0.833, 0.9982, 0.0137], ["C", 0.6677, 0.1672, 0.0143], ["C", 0.8348, 0.5003, 0.015], ["C", 0.0016, 0.8338, 0.0124], ["C", 0.0011, 0.3331, 0.013], ["Si", 0.1662, 0.6668, 0.0548], ["Si", 0.3331, 0.9998, 0.0556], ["Si", 0.1662, 0.1666, 0.0551], ["Si", 0.333, 0.4999, 0.056], ["Si", 0.5006, 0.8334, 0.055], ["Si", 0.4999, 0.3335, 0.0557], ["Si", 0.667, 0.6667, 0.0556], ["Si", 0.833, 0.9994, 0.0551], ["Si", 0.6669, 0.1666, 0.0556], ["Si", 0.8339, 0.5002, 0.0558], ["Si", 0.0005, 0.8335, 0.0548], ["Si", 0.0002, 0.3332, 0.055], ["C", 0.1667, 0.5, 0.0692], ["C", 0.3333, 0.8333, 0.0692], ["C", 0.1667, 1.0, 0.0692], ["C", 0.3333, 0.3333, 0.0692], ["C", 0.5, 0.6667, 0.0692], ["C", 0.5, 0.1667, 0.0692], ["C", 0.6667, 0.5, 0.0692], ["C", 0.8333, 0.8333, 0.0692], ["C", 0.6667, 1.0, 0.0692], ["C", 0.8333, 0.3333, 0.0692], ["C", 0.0, 0.6667, 0.0692], ["C", 0.0, 0.1667, 0.0692], ["Si", 0.1667, 0.5, 0.1109], ["Si", 0.3333, 0.8333, 0.1109], ["Si", 0.1667, 1.0, 0.1109], ["Si", 0.3333, 0.3333, 0.1109], ["Si", 0.5, 0.6667, 0.1109], ["Si", 0.5, 0.1667, 0.1109], ["Si", 0.6667, 0.5, 0.1109], ["Si", 0.8333, 0.8333, 0.1109], ["Si", 0.6667, 1.0, 0.1109], ["Si", 0.8333, 0.3333, 0.1109], ["Si", 0.0, 0.6667, 0.1109], ["Si", 0.0, 0.1667, 0.1109], ["C", 0.1667, 0.6667, 0.1248], ["C", 0.3333, 0.0, 0.1248], ["C", 0.1667, 0.1667, 0.1248], ["C", 0.3333, 0.5, 0.1248], ["C", 0.5, 0.8333, 0.1248], ["C", 0.5, 0.3333, 0.1248], ["C", 0.6667, 0.6667, 0.1248], ["C", 0.8333, 0.0, 0.1248], ["C", 0.6667, 0.1667, 0.1248], ["C", 0.8333, 0.5, 0.1248], ["C", 0.0, 0.8333, 0.1248], ["C", 0.0, 0.3333, 0.1248], ["Si", 0.1667, 0.6667, 0.1664], ["Si", 0.3333, 0.0, 0.1664], ["Si", 0.1667, 0.1667, 0.1664], ["Si", 0.3333, 0.5, 0.1664], ["Si", 0.5, 0.8333, 0.1664], ["Si", 0.5, 0.3333, 0.1664], ["Si", 0.6667, 0.6667, 0.1664], ["Si", 0.8333, 0.0, 0.1664], ["Si", 0.6667, 0.1667, 0.1664], ["Si", 0.8333, 0.5, 0.1664], ["Si", 0.0, 0.8333, 0.1664], ["Si", 0.0, 0.3333, 0.1664], ["C", 1.0, 0.5, 0.1802], ["C", 0.1667, 0.8333, 0.1802], ["C", 0.0, 0.0, 0.1802], ["C", 0.1667, 0.3333, 0.1802], ["C", 0.3333, 0.6667, 0.1802], ["C", 0.3333, 0.1667, 0.1802], ["C", 0.5, 0.5, 0.1802], ["C", 0.6667, 0.8333, 0.1802], ["C", 0.5, 1.0, 0.1802], ["C", 0.6667, 0.3333, 0.1802], ["C", 0.8333, 0.6667, 0.1802], ["C", 0.8333, 0.1667, 0.1802], ["Si", 1.0, 0.5, 0.2219], ["Si", 0.1667, 0.8333, 0.2219], ["Si", 0.0, 0.0, 0.2219], ["Si", 0.1667, 0.3333, 0.2219], ["Si", 0.3333, 0.6667, 0.2219], ["Si", 0.3333, 0.1667, 0.2219], ["Si", 0.5, 0.5, 0.2219], ["Si", 0.6667, 0.8333, 0.2219], ["Si", 0.5, 1.0, 0.2219], ["Si", 0.6667, 0.3333, 0.2219], ["Si", 0.8333, 0.6667, 0.2219], ["Si", 0.8333, 0.1667, 0.2219], ["C", 0.1667, 0.6667, 0.2358], ["C", 0.3333, 0.0, 0.2358], ["C", 0.1667, 0.1667, 0.2358], ["C", 0.3333, 0.5, 0.2358], ["C", 0.5, 0.8333, 0.2358], ["C", 0.5, 0.3333, 0.2358], ["C", 0.6667, 0.6667, 0.2358], ["C", 0.8333, 0.0, 0.2358], ["C", 0.6667, 0.1667, 0.2358], ["C", 0.8333, 0.5, 0.2358], ["C", 0.0, 0.8333, 0.2358], ["C", 0.0, 0.3333, 0.2358], ["H", 0.1667, 0.6667, 0.2594], ["H", 0.3333, 0.0, 0.2594], ["H", 0.1667, 0.1667, 0.2594], ["H", 0.3333, 0.5, 0.2594], ["H", 0.5, 0.8333, 0.2594], ["H", 0.5, 0.3333, 0.2594], ["H", 0.6667, 0.6667, 0.2594], ["H", 0.8333, 0.0, 0.2594], ["H", 0.6667, 0.1667, 0.2594], ["H", 0.8333, 0.5, 0.2594], ["H", 0.0, 0.8333, 0.2594], ["H", 0.0, 0.3333, 0.2594], ["O", 0.3428, 0.1649, 0.9649], ["O", 0.4271, 0.0946, 0.91], ["O", 0.617, 0.1135, 0.8653], ["Si", 0.0002, 0.7656, 0.8302], ["Ti", 0.4917, 0.8041, 0.6672], ["Ti", 0.6786, 0.1612, 0.6677], ["O", 0.1022, 0.0864, 0.7666], ["O", 0.1469, 0.3692, 0.7397], ["Ti", 0.6029, 0.6287, 0.7143], ["Ti", 0.4038, 0.6039, 0.8784], ["Ti", 0.3234, 0.9943, 0.6629], ["O", 0.4279, 0.5451, 0.7386], ["O", 0.6661, 0.9423, 0.8212], ["O", 0.2869, 0.0389, 0.7405], ["O", 0.8085, 0.3033, 0.6899], ["O", 0.8604, 0.6569, 0.8491], ["O", 0.7565, 0.2847, 0.915], ["O", 0.3308, 0.6832, 0.64], ["O", 0.8664, 0.5903, 0.7816], ["Ti", 0.3787, 0.1897, 0.7121], ["Ti", 0.2623, 0.6814, 0.8223], ["O", 0.5615, 0.8976, 0.7535], ["O", 0.0592, 0.7174, 0.6929], ["Ti", 0.029, 0.5842, 0.7705], ["Ti", 0.5976, 0.8276, 0.7888], ["Ti", 0.6677, 0.4906, 0.6558], ["O", 0.0191, 0.5308, 0.6403], ["O", 0.3321, 0.6462, 0.9642], ["O", 0.8399, 0.1538, 0.7348], ["O", 0.8265, 0.1554, 0.9642], ["O", 0.3577, 0.5208, 0.9157], ["O", 0.4542, 0.6422, 0.6891], ["Ti", 0.5521, 0.9333, 0.8524], ["Ti", 0.8413, 0.0114, 0.9434], ["Ti", 0.6803, 0.6418, 0.9404], ["O", 0.802, 0.1592, 0.64], ["O", 0.3059, 0.0797, 0.806], ["O", 0.157, 0.5147, 0.6924], ["Ti", 0.1207, 0.8475, 0.7246], ["Si", 0.1455, 0.3688, 0.7762], ["O", 0.4953, 0.0067, 0.9647], ["O", 0.6818, 0.8193, 0.9623], ["O", 0.5173, 0.7948, 0.8807], ["O", 0.1824, 0.8374, 0.6391], ["O", 0.4905, 0.1525, 0.6872], ["O", 0.2078, 0.0297, 0.6896], ["O", 0.3363, 0.8382, 0.6822], ["O", 0.6537, 0.4777, 0.9208], ["O", 0.6589, 0.3929, 0.8677], ["Ti", 0.601, 0.2245, 0.8928], ["O", 0.5148, 0.5464, 0.8586], ["O", 0.3639, 0.2349, 0.8588], ["O", 0.8549, 0.042, 0.9081], ["O", 0.0903, 0.6933, 0.8146], ["O", 0.7284, 0.8169, 0.7126], ["O", 0.4446, 0.3002, 0.747], ["Ti", 0.8262, 0.7286, 0.7713], ["O", 0.9487, 0.8427, 0.8047], ["O", 0.9757, 0.4886, 0.9635], ["O", 0.1172, 0.8909, 0.8523], ["O", 0.9966, 0.0066, 0.963], ["Ti", 0.1491, 0.6569, 0.6682], ["O", 0.4857, 0.5151, 0.9644], ["O", 0.2906, 0.3586, 0.7848], ["Ti", 0.7875, 0.5943, 0.887], ["O", 0.9562, 0.8167, 0.7398], ["O", 0.6294, 0.821, 0.6402], ["O", 0.3208, 0.1428, 0.6388], ["Ti", 0.8206, 0.4442, 0.939], ["O", 0.674, 0.3433, 0.9661], ["O", 0.8168, 0.65, 0.6395], ["O", 0.9194, 0.583, 0.907], ["O", 0.1607, 0.743, 0.7505], ["O", 0.9951, 0.2339, 0.7882], ["Ti", 0.708, 0.967, 0.7283], ["O", 0.5312, 0.3849, 0.8037], ["O", 0.1444, 0.5115, 0.7892], ["O", 0.631, 0.9873, 0.6897], ["O", 0.9549, 0.4504, 0.7419], ["O", 0.7618, 0.7364, 0.9076], ["O", 0.6371, 0.5019, 0.6934], ["O", 0.3107, 0.3112, 0.6948], ["Ti", 0.2925, 0.1615, 0.7729], ["O", 0.0286, 0.2131, 0.6902], ["O", 0.1796, 0.3218, 0.64], ["O", 0.1974, 0.3591, 0.9638], ["Ti", 0.5066, 0.4838, 0.7733], ["O", 0.6641, 0.3243, 0.6394], ["Ti", 0.2116, 0.0768, 0.8401], ["Ti", 0.9662, 0.0518, 0.7937], ["Ti", 0.9533, 0.3185, 0.7151], ["O", 0.4984, 0.0068, 0.6395], ["O", 0.5158, 0.4903, 0.6386], ["Ti", 0.5185, 0.3907, 0.8441], ["O", 0.4092, 0.7036, 0.7988], ["O", 0.8225, 0.647, 0.9641], ["O", 0.2573, 0.573, 0.8537], ["O", 0.8006, 0.9187, 0.7706], ["O", 0.0132, 0.023, 0.641], ["O", 0.1923, 0.8579, 0.9625], ["O", 0.6297, 0.6672, 0.7917], ["Si", 0.3328, 0.5056, 0.9505], ["Ti", 0.1332, 0.1741, 0.6664], ["O", 0.6706, 0.575, 0.7472], ["Ti", 0.2835, 0.463, 0.7088], ["Ti", 0.353, 0.0214, 0.9463], ["O", 0.0702, 0.1073, 0.8294], ["O", 0.372, 0.864, 0.8382]]}, "definitions": "The barrier for holes is the channel's valence edge less the insulator's, and that for electrons is the insulator's conduction edge less the channel's. By our own rule, the glass's valence edge passes over one filled level for every 20 anions, which in oxides usually puts it 0.2 to 0.7 eV under the highest, and with nitrogen can put it further. Its conduction edge passes over up to as many empty levels that are spread over fewer than ten atoms.", "notes_on_the_results": {"known_limit": "Against 12 measured cases on GaN and SiC, ten of this method's conduction edges were within about 0.8 eV, as often high as low. MgO's was about 3 eV too low, and that of an oxide of Al and Ti 1.5 eV too high. So a change in the barrier for electrons between insulators was no better than predicting none. "}, "run_times": ["r²SCAN and HSE06 on the channel's crystal (8 atoms): 8 s on 16 vCPUs (Intel Xeon).", "melt, quench and vibrations of the glass with PET-MAD, 6 runs (108 atoms): 3,238 to 3,544 s each on 4 vCPUs (AMD EPYC).", "r²SCAN relaxation of the glass in the DFT code, 6 runs (108 atoms): 211 to 749 s each on 16 vCPUs (AMD EPYC, Intel Xeon).", "levels of the glass in the DFT code, once with HSE06 and twice with dielectric-dependent PBE0, 6 runs (108 atoms): 334 to 877 s each on 16 vCPUs (AMD EPYC, Intel Xeon).", "melt and quench of the insulator on the channel with PET-MAD, 10 runs (276 atoms): 779 to 1,885 s each on 16 vCPUs (AMD EPYC, Intel Xeon).", "r²SCAN relaxation of the stack in the DFT code, 10 runs (372 atoms): 188 to 739 s each on 16 vCPUs (AMD EPYC, Intel Xeon)."]}